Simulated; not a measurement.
{"formula": "CoRh2Ir", "space_group": "Cm", "property": "plasma frequency and Fermi velocity", "method": {"name": "r²SCAN", "program": "The DFT code and BoltzTraP2 26.3.1", "known_error": "In our tests on 28 metals, its plasma frequencies missed the measured ones by 13% in the median and were mostly too high, most of all in the magnets Fe and FeSn, at 1.7 and 2.6 times the measured."}, "notes": ["BoltzTraP2 interpolated the bands from 5285 irreducible k-points. The sums over the Fermi surface are at 300 K, without spin–orbit coupling. The plasma frequency is Drude's, unscreened. All electrons are taken to have one mean free path λ, which isn't calculated. Correlations that make electrons heavier are left out.", "These are the figures of the magnetic order that is given, and can change much with that order.", "The remaining notes are on the crystal's structure and ground state.", "r²SCAN puts the magnetic metals Cr, Fe and Co too low in energy beside many of their compounds, so one that has been made can seem unstable, most of all where that element is among its competing phases.", "r²SCAN can give a metal moments that are too large, or that the real one lacks, and can choose the wrong order."], "values": {"plasma_frequency_eV": 4.85, "rms_fermi_velocity_1e5_m_per_s": 3.46, "resistivity_times_mean_free_path_1e-16_ohm_m2": 8.06, "lowest_plasma_frequency_eV": 3.41, "highest_plasma_frequency_eV": 6.46, "resistivity_times_mean_free_path_along_best_axis_1e-16_ohm_m2": 4.89, "resistivity_times_mean_free_path_along_worst_axis_1e-16_ohm_m2": 13.5}, "structure": {"cell": {"a": 8.777, "b": 2.672, "c": 4.608, "beta": 100.39}, "sites": [["Co", "2a", 0, 0, 0], ["Rh", "2a", 0.2514, 0, 0.7575], ["Rh", "2a", 0.4973, 0, 0.4962], ["Ir", "2a", 0.7467, 0, 0.25]], "relaxed_in": "r²SCAN", "starting_structure": "a calculated one from the Alexandria database"}, "ground_state": {"method": "r²SCAN", "program": "dft", "energy_above_hull_meV_per_atom": 41, "magnetic_order": "antiferromagnetic"}, "notes_on_the_results": {"notes": ["The plasma frequency is 6.46 eV along b, 4.15 at 7° from the normal to the ab plane and 3.41 at 7° from a, with a root mean square of 4.85. On their own k-mesh, these sums have 1.00 states per eV and atom at the Fermi level.", "The resistivity times λ is 4.89 × 10⁻¹⁶ Ω m² along b, 10.6 at 16° from the normal to the ab plane and 13.5 at 16° from a, with a harmonic mean of 8.06."]}, "run_times": {"this_property": ["r²SCAN single point with band energies, 38 runs (16 atoms, 1,080 k-points, spin-polarised): from 95 s to 6.2 min (both of those: bands at 293 k-points) on 16 vCPUs, summing to 2.2 h.", "BoltzTraP2, band interpolation and Boltzmann transport, 4 runs (16 atoms, 42 bands): from 12 s (104 irreducible k-points) to 28 s (1,950 irreducible k-points) on 4 vCPUs (AMD EPYC), summing to 68 s.", "BoltzTraP2, band interpolation and Boltzmann transport (16 atoms, 42 bands, 5,285 irreducible k-points): 90 s on 32 vCPUs (AMD EPYC).", "Together these used 36 vCPU-hours."]}}